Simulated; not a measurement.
{"formula": "(H3O)K2UO2(C2O4)2(HSeO3)·H2O", "space_group": "P-1", "property": "electric field gradients and quadrupole couplings", "method": {"name": "r²SCAN+U (U = 1 eV on uranium)", "program": "dft", "known_error": "In our tests on 74 crystals, none a known magnet or with a U, 83 quadrupole couplings lay typically 10% from the measured ones, but small ones can be far off, and in four salts with nearly degenerate d orbitals Fe's Mössbauer splittings were mostly 1.6 to 3 times too large."}, "notes": ["The gradients are for atoms at rest. Vzz is the tensor's principal value of largest size. A coupling is the size of eQVzz/h, for the isotope's tabulated quadrupole moment Q (Stone, IAEA, INDC(NDS)-0833, 2021). A site's number counts its element's sites in the structure's order. The gradients are calculated with harder PAW data than usual, which can change the gradients at elements other than U by about a tenth.", "Spin–orbit coupling is left out, which can move the gradients at and beside U. In our tests it moved some heavy elements' by next to nothing, and Bi's in Bi₂Se₃ by over half.", "Our tests had no ²H. Where water or a CH₃, NH₃ or NH₄ group turns, a measured coupling is an average, and can be far smaller.", "The remaining notes are on the crystal's structure and ground state.", "In our tests on UO₂, CeO₂ and CeF₃, the gap in r²SCAN+U was about 1 to 3 eV too narrow (against the measured gaps in Chen and Kaltsoyannis, J. Phys. Chem. C 126, 11426, 2022; Lukens et al., Chemical Science, 2023; and Itoh et al., Journal of Luminescence, 2009).", "With spin–orbit coupling a gap in r²SCAN+U is usually too narrow, so it needn't be nearer the real one than the gap without."], "caution": "Some of these results are doubtful; see the notes after them.", "values": {"sites": {"K1": {"Vzz_1e21_V_per_m2": 2.16, "asymmetry": 0.65, "isotope": "39K", "quadrupole_coupling_size_MHz": 3.16, "highest_NQR_line_MHz": 1.69}, "K2": {"Vzz_1e21_V_per_m2": 1.25, "asymmetry": 0.99, "isotope": "39K", "quadrupole_coupling_size_MHz": 1.83, "highest_NQR_line_MHz": 1.05}, "U": {"Vzz_1e21_V_per_m2": 110, "asymmetry": 0.09, "Vzz_axis": "towards a neighbouring O"}, "H1": {"Vzz_1e21_V_per_m2": 1.45, "asymmetry": 0.16, "isotope": "2H", "quadrupole_coupling_size_MHz": 0.1, "highest_NQR_line_MHz": 0.079}, "H2": {"Vzz_1e21_V_per_m2": 1.91, "asymmetry": 0.18, "isotope": "2H", "quadrupole_coupling_size_MHz": 0.132, "highest_NQR_line_MHz": 0.105}, "H3": {"Vzz_1e21_V_per_m2": 1.55, "asymmetry": 0.22, "isotope": "2H", "quadrupole_coupling_size_MHz": 0.107, "highest_NQR_line_MHz": 0.086}, "H4": {"Vzz_1e21_V_per_m2": 2.32, "asymmetry": 0.2, "isotope": "2H", "quadrupole_coupling_size_MHz": 0.16, "highest_NQR_line_MHz": 0.128}, "H5": {"Vzz_1e21_V_per_m2": 3.03, "asymmetry": 0.12, "isotope": "2H", "quadrupole_coupling_size_MHz": 0.209, "highest_NQR_line_MHz": 0.163}, "H6": {"Vzz_1e21_V_per_m2": 3.51, "asymmetry": 0.11, "isotope": "2H", "quadrupole_coupling_size_MHz": 0.242, "highest_NQR_line_MHz": 0.188}, "C1": {"Vzz_1e21_V_per_m2": 4.62, "asymmetry": 0.26}, "C2": {"Vzz_1e21_V_per_m2": 4.63, "asymmetry": 0.18}, "C3": {"Vzz_1e21_V_per_m2": 4.46, "asymmetry": 0.36}, "C4": {"Vzz_1e21_V_per_m2": 4.51, "asymmetry": 0.32}, "O1": {"Vzz_1e21_V_per_m2": 1.44, "asymmetry": 0.3, "isotope": "17O", "quadrupole_coupling_size_MHz": 0.89, "highest_NQR_line_MHz": 0.262}, "O2": {"Vzz_1e21_V_per_m2": 13.6, "asymmetry": 0.25, "isotope": "17O", "quadrupole_coupling_size_MHz": 8.43, "highest_NQR_line_MHz": 2.5}, "O3": {"Vzz_1e21_V_per_m2": -11.8, "asymmetry": 0.07, "isotope": "17O", "quadrupole_coupling_size_MHz": 7.33, "highest_NQR_line_MHz": 2.2}, "O4": {"Vzz_1e21_V_per_m2": -13.1, "asymmetry": 0.93, "isotope": "17O", "quadrupole_coupling_size_MHz": 8.1, "highest_NQR_line_MHz": 2.17}, "O5": {"Vzz_1e21_V_per_m2": -12.4, "asymmetry": 0.35, "isotope": "17O", "quadrupole_coupling_size_MHz": 7.68, "highest_NQR_line_MHz": 2.25}, "O6": {"Vzz_1e21_V_per_m2": -12.1, "asymmetry": 0.45, "isotope": "17O", "quadrupole_coupling_size_MHz": 7.49, "highest_NQR_line_MHz": 2.17}, "O7": {"Vzz_1e21_V_per_m2": -11.1, "asymmetry": 0.69, "isotope": "17O", "quadrupole_coupling_size_MHz": 6.89, "highest_NQR_line_MHz": 1.92}, "O8": {"Vzz_1e21_V_per_m2": -10.5, "asymmetry": 0.82, "isotope": "17O", "quadrupole_coupling_size_MHz": 6.52, "highest_NQR_line_MHz": 1.78}, "O9": {"Vzz_1e21_V_per_m2": -14.1, "asymmetry": 0.13, "isotope": "17O", "quadrupole_coupling_size_MHz": 8.71, "highest_NQR_line_MHz": 2.6}, "O10": {"Vzz_1e21_V_per_m2": -12.5, "asymmetry": 0.81, "isotope": "17O", "quadrupole_coupling_size_MHz": 7.77, "highest_NQR_line_MHz": 2.12}, "O11": {"Vzz_1e21_V_per_m2": -10.1, "asymmetry": 0.92, "isotope": "17O", "quadrupole_coupling_size_MHz": 6.27, "highest_NQR_line_MHz": 1.68}, "O12": {"Vzz_1e21_V_per_m2": -13.1, "asymmetry": 0.24, "isotope": "17O", "quadrupole_coupling_size_MHz": 8.1, "highest_NQR_line_MHz": 2.4}, "O13": {"Vzz_1e21_V_per_m2": -10.1, "asymmetry": 0.95, "isotope": "17O", "quadrupole_coupling_size_MHz": 6.26, "highest_NQR_line_MHz": 1.67}, "O14": {"Vzz_1e21_V_per_m2": 13.6, "asymmetry": 0.1, "isotope": "17O", "quadrupole_coupling_size_MHz": 8.43, "highest_NQR_line_MHz": 2.52}, "O15": {"Vzz_1e21_V_per_m2": 1.63, "asymmetry": 0.12, "isotope": "17O", "quadrupole_coupling_size_MHz": 1.01, "highest_NQR_line_MHz": 0.302}, "Se": {"Vzz_1e21_V_per_m2": -36.7, "asymmetry": 0.25}}}, "structure": {"cell": {"a": 6.884, "b": 8.927, "c": 12.407, "alpha": 84.35, "beta": 90.31, "gamma": 86.74}, "sites": [["K", "2i", 0.1691, 0.4945, 0.2582], ["K", "2i", 0.2078, 0.9938, 0.1611], ["U", "2i", 0.3026, 0.2533, 0.7783], ["H", "2i", 0.106, 0.8448, 0.6015], ["H", "2i", 0.1478, 0.7208, 0.5071], ["H", "2i", 0.1851, 0.901, 0.4721], ["H", "2i", 0.1734, 0.7387, 0.964], ["H", "2i", 0.3251, 0.0926, 0.4027], ["H", "2i", 0.4432, 0.9362, 0.4009], ["C", "2i", 0.2328, 0.4685, 0.974], ["C", "2i", 0.2482, 0.4608, 0.5449], ["C", "2i", 0.2822, 0.3092, 0.0321], ["C", "2i", 0.3182, 0.3033, 0.5124], ["O", "2i", 0.0474, 0.2232, 0.774], ["O", "2i", 0.0901, 0.8687, 0.7156], ["O", "2i", 0.1007, 0.8283, 0.5194], ["O", "2i", 0.1607, 0.8429, 0.9238], ["O", "2i", 0.2028, 0.5753, 0.0296], ["O", "2i", 0.2166, 0.5658, 0.4721], ["O", "2i", 0.2273, 0.4686, 0.6454], ["O", "2i", 0.2271, 0.4752, 0.8712], ["O", "2i", 0.2953, 0.29, 0.1314], ["O", "2i", 0.3125, 0.9848, 0.3943], ["O", "2i", 0.3047, 0.206, 0.968], ["O", "2i", 0.336, 0.2826, 0.416], ["O", "2i", 0.3502, 0.2044, 0.5929], ["O", "2i", 0.3873, 0.0001, 0.7947], ["O", "2i", 0.4429, 0.7139, 0.2181], ["Se", "2i", 0.2815, 0.8319, 0.7985]], "relaxed_in": "r²SCAN+U (U = 1 eV on uranium)", "starting_structure": "a calculated one from the Materials Project"}, "ground_state": {"method": "r²SCAN+U", "program": "dft", "energy_above_hull_meV_per_atom": 99, "magnetic_order": "none"}, "notes_on_the_results": {"notes": ["Where the asymmetry is near 1, Vzz's sign and axis say little.", "The remaining notes are on the crystal's structure and ground state.", "The ground state's band edges weren't searched for again with spin–orbit coupling, so its gap with that may be too wide."]}, "run_times": {"this_property": ["r²SCAN+U single point with electric field gradients (58 atoms, 60 k-points, 800 eV cutoff): 2.1 min on 16 vCPUs (AMD EPYC)."]}}